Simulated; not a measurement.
{"formula": "TiCoIrAl", "space_group": "F-43m", "property": "optical response and colour of a metal", "method": {"name": "r²SCAN", "program": "dft", "known_error": "In our tests on 21 metals, its reflectance near 633 nm missed the measured one by 4 percentage points in the median, but by 19 to 28 in copper, TiN and AuAl₂, and in an earlier test by 38 in VN."}, "notes": ["The spectrum is that of independent particles, without local fields or spin–orbit coupling. The free electrons' damping isn't calculated, but taken as 0.1 eV. The transitions between bands are smeared by 0.1 eV, and their lifetimes, which would smooth peaks and dips, are left out.", "A reflectance is a flat surface's at normal incidence, and the colour is that of its mirror reflection in daylight. They and ε are means over polarisations. The film is free-standing and has that mean ε, and the sunlight is AM1.5G. The sphere is far smaller than the wavelength, and a value for a range is a mean over photon energy.", "These are the figures of the magnetic order that is given, and can change much with that order. The plasma energy and colour can be far off if the moments are false. Its magnetic order, with its orbitals, has less symmetry than the structure, and so adds to any difference between polarisations. Domains, or warmth, would average that part out.", "The lowest plasmon is taken as the first energy at which ε₁ rises through zero with an ε₂ under 2, or under 5 if that zero is sharp. The strongest peak of energy loss can lie far higher. Over 8 eV ε₁ often grazes zero, so the plasmon can be many eV wide, and another zero could have counted. Its energy hasn't been tested against measurement.", "The remaining notes are on the crystal's structure and ground state.", "r²SCAN can give a metal moments that are too large, or that the real one lacks, and can choose the wrong order."], "structure": {"cell": {"a": 5.992}, "sites": [["Ti", "4a", 0, 0, 0], ["Co", "4c", 0.25, 0.25, 0.25], ["Ir", "4d", 0.75, 0.75, 0.75], ["Al", "4b", 0.5, 0.5, 0.5]], "relaxed_in": "r²SCAN", "starting_structure": "a calculated one from the Open Quantum Materials Database"}, "values": {"unscreened_plasma_energy_of_free_electrons_eV": 3.25, "lowest_plasmon_eV": 19.65, "interband_onset_eV": null, "reflectance_percent": {"450 nm": 52, "550 nm": 46, "633 nm": 43, "650 nm": 44}, "permittivity_at_633_nm": {"ε1": 15, "ε2": 13}, "interband_ε2": {"0.5 eV": 28, "0.75 eV": 23, "1 eV": 14, "1.25 eV": 9.2, "1.5 eV": 12, "2 eV": 13, "3 eV": 26, "5 eV": 10}, "colour_CIELAB": {"L*": 73, "a*": -1, "b*": -7, "C*": 7}, "sunlight_absorbed_by_an_opaque_piece_percent": 53, "daylight_through_a_10_nm_film_percent": 25, "width_of_hyperbolic_range_eV": null, "absorption_of_a_small_sphere_in_water_um2_per_um3": {"400 to 700 nm": 6.4, "700 to 1350 nm": 4.6}, "mean_interband_ε2_from_800_to_2500_nm": 16}, "ground_state": {"method": "r²SCAN", "program": "dft", "energy_above_hull_meV_per_atom": 0, "magnetic_order": "antiferromagnetic"}, "notes_on_the_results": {"notes": ["The free electrons' plasma energy is 3.25 eV (3.3 along a, 3.3 along b and 3.2 along c). The mean ε₁ first rises through zero at 0.81 eV, but with an ε₂ of 23 that is too damped to count as a plasmon. The lowest zero that is sharp, or has little loss, is the plasmon at 19.65 eV.", "Up to 8 eV, the mean ε₂ of the transitions between bands has local peaks of 28 at 0.5 eV and 29 at 3.2 eV. It is already over 1 at 0.3 eV, the lowest energy that is looked at, so no onset is given. A clear window, in which it stays under 1 just above the plasmon, is looked for only where the plasmon lies under 5 eV.", "Between 0.5 and 5 eV, a small sphere of it in water absorbs with its most prominent peak at 1.06 eV, where its cross-section for each volume is 6.5 μm² per μm³ and ε is 4.3 + 12i. By 5 eV that cross-section has risen further, to 49. The sphere's plasmon needs ε₁ near −3.5 and a small ε₂.", "From 0.67 eV to 0.85 eV, ε₁ is negative for one polarisation and positive for another, and that is the widest of several such stretches. But to count as hyperbolic it has to be larger in size than ε₂ in both, and no such range is 0.05 eV wide. Within that stretch it comes nearest at 0.78 eV, where ε is −1.4 + 24i along a and 1.4 + 24i along c.", "The order of its spins splits polarisations that the structure makes alike, so its contrast between polarisations and any hyperbolic range may owe something to that order, and aren't given as values."]}, "run_times": {"this_property": ["r²SCAN single point with independent-particle optics (8 atoms, 2,048 k-points, 65 empty bands, k·p interpolation between the k-points, spin-polarised): 18 min on 16 vCPUs (AMD EPYC)."]}}